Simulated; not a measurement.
{"material": "amorphous In₈₄Sn₁₆ oxide", "nominal_atomic_percent": {"In": 32.56, "O": 61.24, "Sn": 6.2}, "how_its_cells_were_made": "The learned potential PET-MAD-S 1.6 cooled 6 melts of about 98 atoms (starting temperature 3100 to 3500 K) at 77 to 700 K/ps, with its pressure corrected to DFT's, to 45% of their starting temperature, and then to 300 K in a few ps. VASP, in r²SCAN+rVV10 without spin, then relaxed each glass's atoms and volume at 0 K. Springs kept the hot anions from pairing. So fast a quench leaves more disorder than a real glass has, and the composition may really crystallise or unmix.", "cells": 4, "density": {"method": "The volume that VASP's r²SCAN+rVV10 gave after the learned potential's quench.", "known_error": "It was 4% from the measured density (root mean square) in 45 oxide glasses and dense films.", "g_per_cm3": 6.87}, "thermal_conductivity": {"method": "Calculated by the harmonic theory of Allen and Feldman, in r²SCAN+rVV10 without spin, by our plane-wave PAW DFT code. That relaxed each cell's atoms again at its volume, to 0.003 eV/Å, and found its force constants by perturbation theory, at 500 eV and Γ. They were interpolated to 4×4×4 wavevectors, with the long-ranged forces of the Born charges. A mode's diffusivity sums its couplings to the others by the heat flux, and we gave that sum's delta function a Gaussian's standard deviation of 1 meV, which is four spacings of the lower half of the modes. The modes have Bose–Einstein statistics, and the structure is frozen at every temperature. Anharmonicity, the long free paths of sound waves, any electrons' heat and a film's interfaces are left out.", "known_error": "It usually reads low, and it failed its check on films. For about 55 bulk oxide glasses at room temperature, it gave a median 0.8 of the measured value, and 0.65 to 1.1 for eight in ten. About a quarter of those were measured as diffusivities, which we multiplied by our own heat capacities. For 19 oxide and nitride films the median was 0.8 too, but that range was 0.5 to 1.6, and it predicted the changes between one laboratory's films no better than assuming none. In–Zn and In–Ga–Zn oxides read 0.45 to 0.75, and no oxide of Hf or Zr could be checked. Other temperatures are nearly unchecked, and the cold values can be much lower still, as Si₃N₄'s was at 100 K.", "numerical_tests": "In tests on three to fourteen oxide cells each, other k-points, a higher cutoff or HSE06 moved the value at 300 K by under 2%. Twice the atoms moved Al₂O₃'s by 2%, and SiO₂'s by −1 ± 8%. VASP's force constants, with our own sum, agreed within 3% in two cells.", "cautions": ["Some of these results are doubtful; see the notes after them."], "at_300_k_w_per_m_k": 0.808, "its_standard_error_over_the_cells": 0.02, "by_cell_at_300_k_w_per_m_k": {"1": 0.791, "2": 0.832, "3": 0.841, "4": 0.77}, "thermal_diffusivity_at_300_k_mm2_per_s": 0.326, "by_temperature_w_per_m_k": {"100 K": 0.45, "150 K": 0.594, "200 K": 0.694, "250 K": 0.762, "300 K": 0.808, "400 K": 0.864, "500 K": 0.894, "600 K": 0.911}, "notes_on_the_results": {"cautions": ["In cell 3, the Bragg reflections are near or over our limit for a glass, so there may be some crystalline order."]}}, "minimum_thermal_conductivity": {"method": "Cahill and Pohl's formula, for comparison, with the speeds of sound from Voigt's averages of VASP's r²SCAN+rVV10 elastic constants. For those a learned potential proposed how the ions follow a strain.", "known_error": "For about 75 oxides and nitrides, the value at 300 K was a median 1.0 times the measured one, and 0.7 to 1.6 for eight in ten. Such cells' Young's moduli average about a fifth under the measured ones, so the speeds are probably a tenth low.", "longitudinal_and_transverse_speeds_km_per_s": [5.02, 2.52], "at_300_k_w_per_m_k": 0.9, "at_high_temperature_w_per_m_k": 1.0}, "thermodynamics": {"method": "Our harmonic sums over the same r²SCAN+rVV10 modes of our DFT code, at constant volume.", "known_error": "They weren't checked against measurements. They leave out anharmonicity, expansion, the glass transition and the configurational entropy.", "heat_capacity_j_per_g_k": {"100 K": 0.163, "150 K": 0.237, "200 K": 0.293, "250 K": 0.333, "300 K": 0.362, "400 K": 0.397, "500 K": 0.416, "600 K": 0.428}, "vibrational_entropy_at_300_k_j_per_k_and_mole_of_atoms": 22.0, "zero_point_energy_mev_per_atom": 61.2}, "vibrations": {"method": "Our sums over the same harmonic r²SCAN+rVV10 modes and Allen–Feldman diffusivities of our DFT code, with the cells pooled. A participation ratio is 1 where all atoms share a mode's energy equally.", "known_error": "They weren't checked against measurements. In four cells of various glasses, VASP's wavenumbers agreed within about 5 cm⁻¹ (root mean square). So small a cell describes the lowest band poorly, and overstates a localised mode's participation ratio.", "columns": ["per cent of the modes", "their mean diffusivity in mm²/s", "per cent of the conductivity at 300 K", "their mean participation ratio at Γ", "per cent of the infrared intensity at Γ, by the Born charges of every cell"], "by_wavenumber_per_cm": {"0 to 50": [1.7, 0.859, 5.8, 0.2, 0.2], "50 to 100": [9.5, 0.469, 17.1, 0.28, 1.2], "100 to 150": [12.3, 0.427, 19.9, 0.31, 2.5], "150 to 200": [9.9, 0.396, 14.3, 0.35, 4.5], "200 to 250": [9.2, 0.257, 8.3, 0.37, 6.2], "250 to 300": [7.0, 0.192, 4.5, 0.31, 9.4], "300 to 350": [6.5, 0.238, 4.9, 0.27, 12.7], "350 to 400": [6.6, 0.27, 5.3, 0.27, 15.9], "400 to 450": [7.0, 0.285, 5.5, 0.27, 16.5], "450 to 500": [7.0, 0.291, 5.2, 0.29, 11.3], "500 to 550": [6.7, 0.259, 4.1, 0.27, 7.0], "550 to 600": [5.9, 0.224, 2.8, 0.24, 5.2], "600 to 650": [5.1, 0.166, 1.7, 0.18, 3.6], "650 to 700": [3.7, 0.066, 0.4, 0.08, 2.2], "700 to 750": [1.8, 0.043, 0.1, 0.04, 1.5], "750 to 800": [0.2, 0.013, 0.0, 0.02, 0.2]}}, "dielectric_response": {"method": "Perturbation theory in r²SCAN+rVV10 by our DFT code, on a shifted 2×2×2 mesh, with the ions' part from the harmonic modes at Γ. One soft mode can dominate that part in a cell, so these are medians over every cell.", "known_error": "These weren't themselves checked against measurements. In 356 oxide cells both constants were a median 2% above those of a method in VASP, whose static constant erred by about 25% against measured oxides. That one was 1.6 to 1.8 times too high for five of nine films with much La or Zr, and only 0.4 to 0.6 of the four highest measured constants, those of Nb₂O₅, SrTa₂O₆, LaLuO₃ and a bismuth borate.", "electronic_dielectric_constant": 4.52, "static_dielectric_constant": 15.3, "mean_born_charges_e": {"In": 3.29, "O": -2.16, "Sn": 4.02}}, "notes_on_the_results": {"remarks": ["3 of the 6 melts showed Bragg peaks at first, and ended amorphous only when cooled again, faster.", "2 of the 6 melts ended with crystallites or stacked layers, and are left out."]}, "run_times": ["r²SCAN+rVV10 relaxation, perturbation theory with a field and Allen–Feldman sums in our DFT code, 4 runs (98 atoms): 563 to 842 s each on 16 vCPUs (AMD EPYC)."]}